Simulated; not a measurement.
{"formula": "Hf4NbC5", "space_group": "R-3m", "property": "surface energy and work function", "of": {"face": "(1 0 -1 1)", "terminations": ["Hf, with C at 0.84 Å, Hf at 1.13 Å, C at 1.40 Å and Hf at 1.69 Å beneath it as cut", "Hf, with C at 0.28 Å, C at 0.84 Å and Nb at 1.12 Å beneath it as cut"]}, "method": {"name": "r²SCAN on a slab", "program": "dft", "known_error": "In our r²SCAN tests, work functions were 0.2 eV too low on average and up to 0.7 (37 faces of 16 crystals), and five elements' mean surface energies within 21% of measurement; compounds' are untested."}, "notes": ["The surface stress is rough: in our test on one face of a metal, it went from 0.8 to 1.9 N/m with the mesh and the thickness.", "The cut isn't flat, but goes round some atoms.", "The cut breaks 29.9 Hf–Hf (3.26 to 3.28 Å), 25.3 Hf–C (2.30 to 2.32 Å), 4.6 Hf–Nb (3.23 Å), 4.6 Nb–C (2.27 Å) and 4.6 Nb–Nb (3.26 Å) bonds per nm², for the two new faces together.", "The slab's two sides differ, so its energy and stress are their means, and any pair of numbers is in the order of the terminations.", "The slab is bare and stoichiometric. A learned potential (PET-OMat) chose its cut and starting positions, from which r²SCAN relaxed it, with its middle held. A reconstruction may have been missed, and no other thickness was tried.", "The values leave out spin–orbit coupling.", "The remaining notes are on the crystal's structure and ground state.", "Another structure of this formula, one from Alexandria in space group I4/m, lies 5 meV per atom below the crystal."], "structure": {"cell": {"a": 3.256, "c": 39.907}, "sites": [["Hf", "6c", 0, 0, 0.2003], ["Hf", "6c", 0, 0, 0.3992], ["Nb", "3a", 0, 0, 0], ["C", "3b", 0, 0, 0.5], ["C", "6c", 0, 0, 0.0992], ["C", "6c", 0, 0, 0.3015]], "relaxed_in": "r²SCAN", "starting_structure": "a calculated one, made by putting other elements into a structure from the Materials Project or the Crystallography Open Database and relaxing it with the learned potential PET-OMat", "slab": {"atoms": 40, "thickness_A": 11.3, "surface_cell": {"a": 3.26, "b": 13.43, "gamma": 97.0}}}, "values": {"mean_surface_energy_J_per_m2": 3.88, "work_function_eV": [4.08, 4.2], "mean_tensile_surface_stress_averaged_over_directions_N_per_m": -0.3, "outer_atoms_move_out_from_slab_middle_A": [{"Hf": -0.13}, {"Hf": -0.22}]}, "ground_state": {"method": "r²SCAN", "program": "dft", "energy_above_hull_meV_per_atom": 7, "magnetic_order": "none"}, "notes_on_the_results": {"notes": ["Another cut of this face gives 3.57 J/m²."]}, "run_times": {"this_property": ["The learned potential PET-OMat, first guess at the structure, which DFT may not use (10 atoms): 8 s on 4 vCPUs (Intel Xeon).", "The learned potential PET-OMat, screening and relaxations of candidate slabs, 3 runs (at most 112 atoms): from 29 s (1 face) to 1.7 min (14 faces) on 16 vCPUs, summing to 3.1 min.", "r²SCAN relaxation in a fixed cell (50 atoms, 36 k-points, cell with vacuum, 6 steps): 6 s on one H100 GPU.", "r²SCAN relaxation in a fixed cell, 3 runs (cell with vacuum): from 24 s (20 atoms, 84 k-points, 5 steps) to 2.4 min (80 atoms, 18 k-points, 6 steps) on 16 vCPUs (AMD EPYC), summing to 4.5 min.", "r²SCAN single point, 2 runs: 6.4 min (10 atoms, 1,972 k-points) and 11 min (50 atoms, 68 k-points, cell with vacuum) on 4 vCPUs (Intel Xeon).", "r²SCAN single point, 6 runs: from 34 s (20 atoms, 170 k-points, cell with vacuum) to 3.0 min (80 atoms, 45 k-points, cell with vacuum) on 16 vCPUs, summing to 8.8 min.", "Together these used 5.5 vCPU-hours and 6 s of an H100.", "These runs were for 4 cuts of its faces together."]}}